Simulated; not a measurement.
{"formula": "Sr2PtAuP2", "space_group": "P-6m2", "property": "relaxed structure and formation energy", "method": {"name": "r²SCAN", "program": "dft", "known_error": "On compounds other than oxides and halides in our tests, it missed measured formation enthalpies by 0.06 eV per atom and volumes by 1.6% on average. Its competing phases and elements may have used any of our builds. Put on one zero, their energies agreed within 0.13 meV per atom in nine of ten, but about one magnetic run in fifty ended in another state."}, "notes": ["A learned potential took the relaxation's first steps, and DFT finished it. No distortion of lower symmetry was looked for, except any that an order of spins or orbitals brings, so the crystal may be unstable against one.", "The values with spin–orbit coupling rest on a further run, with no atom moved. All the others leave it out.", "The hull is built from a list of measured and predicted phases of these elements, in the same method. Most of those were relaxed by a learned potential and then loosely by DFT, which in a few left the potential's cell as it was.", "In our tests the cohesive energies of 22 transition metals missed by 0.4 eV per atom on average, and a compound carries its elements' errors in proportion.", "The states at the Fermi level are averaged over about 0.1 eV.", "A label such as P1 counts that element's sites, in the structure's order.", "The formation energy is relative to fcc Sr (ferromagnetic in r²SCAN, unlike the real metal; the moments lower that metal by about 8 meV per Sr atom), fcc Pt, fcc Au and black P (measured enthalpies usually start from red P or else from white P, which lies higher).", "Our list of phases has no other structure of this formula, so none was compared."], "values": {"formation_energy_eV_per_atom": -1.145, "energy_above_hull_meV_per_atom": 11, "cohesive_energy_eV_per_atom": 4.39, "band_gap_eV": 0.0, "states_at_fermi_level_per_eV_per_atom": 0.19, "unenhanced_sommerfeld_coefficient_mJ_per_K2_per_mol_of_atoms": 0.44, "density_g_per_cm3": 7.72, "volume_Å3_per_atom": 22.56, "magnetic_order": "none", "formation_energy_with_spin_orbit_eV_per_atom": -1.141, "band_gap_with_spin_orbit_eV": 0.0, "states_at_fermi_level_with_spin_orbit_per_eV_per_atom": 0.22, "dimensions_of_bonding": 3, "is_polar": false, "nearest_neighbours_Å": {"Au–P": 2.43, "Pt–P": 2.43, "Sr–Pt": 3.23}, "neighbours": {"Sr": "3 Pt at 3.23 Å, 6 P (3 at 3.23 and 3 at 3.34 Å) and 3 Au at 3.34 Å [SrP₆ octahedron, angles 78 to 100°]", "Pt": "3 P at 2.43 Å and 6 Sr at 3.23 Å [PtP₃ trigonal plane]", "Au": "3 P at 2.43 Å and 6 Sr at 3.34 Å [AuP₃ trigonal plane]", "P1": "3 Au at 2.43 Å and 6 Sr at 3.34 Å [PAu₃Sr₆ tricapped trigonal prism]", "P2": "3 Pt at 2.43 Å and 6 Sr at 3.23 Å"}, "lowest_mixture_of_other_formulas": [{"formula": "SrAuP", "space_group": "P6_3/mmc", "share_of_atoms": 0.5, "formation_energy_eV_per_atom": -1.051, "structure_is_from": "the Materials Project"}, {"formula": "SrPtP", "space_group": "P2_13", "share_of_atoms": 0.5, "formation_energy_eV_per_atom": -1.261, "structure_is_by_analogy": true}], "energy_above_that_mixture_meV_per_atom": 11}, "structure": {"cell": {"a": 4.2, "c": 8.86}, "sites": [["Sr", "2g", 0, 0, 0.2409], ["Pt", "1c", "1/3", "2/3", 0], ["Au", "1f", "2/3", "1/3", 0.5], ["P", "1d", "1/3", "2/3", 0.5], ["P", "1e", "2/3", "1/3", 0]], "relaxed_in": "r²SCAN", "before_relaxation": {"source": "a calculated one from the Open Quantum Materials Database", "space_group": "P-6m2", "cell": {"a": 4.231, "c": 8.889}, "sites": [["Sr", "2g", 0, 0, 0.2411], ["Pt", "1c", "1/3", "2/3", 0], ["Au", "1f", "2/3", "1/3", 0.5], ["P", "1d", "1/3", "2/3", 0.5], ["P", "1e", "2/3", "1/3", 0]]}}, "notes_on_the_results": {"notes": ["Through its 6 P, Sr shares faces with 2 Sr, edges with 6 Sr, 3 Pt and 3 Au, and corners with 12 Sr (Sr–P–Sr 136 to 137°), 3 Pt and 3 Au. Through its 3 P, Pt shares edges with 6 Sr, and corners with 6 Sr and 6 Pt (Pt–P–Pt 120°). Through its 3 P, Au shares edges with 6 Sr, and corners with 6 Sr and 6 Au (Au–P–Au 120°).", "No lower state came from starting with parallel spins."]}, "run_times": {"relaxation_and_ground_state": ["The learned potential PET-MAD, first guess at the structure, which DFT may not use (6 atoms): 11 s on 4 vCPUs (AMD EPYC).", "r²SCAN single point, 5 runs (6 atoms): from 8 s (324 k-points, light settings) to 16 s (864 k-points) on 4 vCPUs (AMD EPYC), summing to 67 s.", "r²SCAN relaxation (6 atoms, 405 k-points, 4 steps): 19 s on 4 vCPUs (AMD EPYC).", "r²SCAN relaxation (6 atoms, 864 k-points, 5 steps): 11 s on 16 vCPUs (AMD EPYC).", "r²SCAN single point with band energies (6 atoms, 500 k-points, bands at 158 k-points): 18 s on 4 vCPUs (AMD EPYC).", "r²SCAN single point with density of states (6 atoms, 196 k-points, 1,568-point k-mesh for the density of states): 16 s on 4 vCPUs (AMD EPYC).", "r²SCAN+SOC single point with density of states (6 atoms, 196 k-points, 1,568-point k-mesh for the density of states): 16 s on 16 vCPUs (AMD EPYC).", "Together these used 16 vCPU-minutes."]}}